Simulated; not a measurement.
{"formula": "V5W2Al", "space_group": "I4/mmm", "property": "plasma frequency and Fermi velocity", "method": {"name": "r²SCAN", "program": "The DFT code and BoltzTraP2 26.3.1", "known_error": "In our tests on 28 metals, its plasma frequencies missed the measured ones by 13% in the median and were mostly too high, most of all in the magnets Fe and FeSn, at 1.7 and 2.6 times the measured."}, "notes": ["BoltzTraP2 interpolated the bands from 453 irreducible k-points. The sums over the Fermi surface are at 300 K, without spin–orbit coupling. The plasma frequency is Drude's, unscreened. All electrons are taken to have one mean free path λ, which isn't calculated. Correlations that make electrons heavier are left out."], "values": {"plasma_frequency_eV": 4.53, "rms_fermi_velocity_1e5_m_per_s": 3.98, "resistivity_times_mean_free_path_1e-16_ohm_m2": 10.6, "lowest_plasma_frequency_eV": 4.51, "highest_plasma_frequency_eV": 4.57, "resistivity_times_mean_free_path_along_best_axis_1e-16_ohm_m2": 10.5, "resistivity_times_mean_free_path_along_worst_axis_1e-16_ohm_m2": 10.7}, "structure": {"cell": {"a": 6.07, "c": 6.108}, "sites": [["V", "2a", 0, 0, 0], ["V", "8f", 0.25, 0.25, 0.25], ["W", "4c", 0, 0.5, 0], ["Al", "2b", 0, 0, 0.5]], "relaxed_in": "r²SCAN", "starting_structure": "a calculated one from the Alexandria database"}, "ground_state": {"method": "r²SCAN", "program": "dft", "energy_above_hull_meV_per_atom": 42, "magnetic_order": "none"}, "notes_on_the_results": {"notes": ["The plasma frequency is 4.51 eV in the ab plane and 4.57 along c, with a root mean square of 4.53. On their own k-mesh, these sums have 0.70 states per eV and atom at the Fermi level.", "The resistivity times λ is 10.5 × 10⁻¹⁶ Ω m² in the ab plane and 10.7 along c, with a harmonic mean of 10.6."]}, "run_times": {"this_property": ["r²SCAN single point with band energies, 2 runs (8 atoms, 8×8×8 k-mesh): 13 s (bands at 75 k-points) and 19 s (bands at 180 k-points) on 4 vCPUs (AMD EPYC).", "r²SCAN single point with band energies, 3 runs (8 atoms, 8×8×8 k-mesh): from 10 s (bands at 453 k-points) to 13 s (bands at 320 k-points) on 16 vCPUs (AMD EPYC), summing to 34 s.", "BoltzTraP2, band interpolation and Boltzmann transport, 3 runs (8 atoms, 9 bands): from 8 s (75 irreducible k-points) to 12 s (453 irreducible k-points) on 4 vCPUs (AMD EPYC), summing to 29 s.", "Together these used 13 vCPU-minutes."]}}